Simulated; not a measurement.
{"formula": "Ca2Ta2O7", "space_group": "C2/m", "property": "effective masses", "method": {"name": "r²SCAN without spin–orbit coupling or phonons, as the bare bands' conductivity masses, averaged over each edge's carriers at 300 K", "program": "The DFT code and BoltzTraP2 26.3.1"}, "notes": ["A carrier's mass is the harmonic mean over directions.", "The distance to the next band is the least at one k-point, among the states within 0.1 eV of the edge.", "Spin–orbit coupling on its heavy atoms can change the masses markedly.", "Coordinates of k are in the reciprocal axes of the conventional cell.", "The remaining notes are on the crystal's structure and ground state.", "In a wide-gap oxide of Ti, V, Nb, Ta, Mo or W, the gap in r²SCAN is typically 0 to 15% below the measured edge of absorption, by our tests."], "caution": "Some of these results are doubtful; see the notes after them.", "structure": {"cell": {"a": 6.709, "b": 9.698, "c": 5.514, "beta": 100.68}, "sites": [["Ca", "4g", 0, 0.3122, 0], ["Ta", "4i", 0.255, 0, 0.3906], ["O", "2c", 0, 0, 0.5], ["O", "4i", 0.4345, 0, 0.707], ["O", "8j", 0.2265, 0.1588, 0.2055]], "relaxed_in": "r²SCAN", "starting_structure": "a calculated one from the Alexandria database"}, "values": {"electron_mass_mₑ": 4.7, "electron_masses_by_direction_mₑ": {"at 4° from the normal to the bc plane": 2.3, "at 4° from c": 8.3, "along b": 14}, "electron_density_of_states_mass_mₑ": 7.6, "effective_density_of_conduction_states_at_300_K_per_cm3": 5.2e+20, "conduction_bottom_at": "near k = (0.44, 0, −0.53)", "distance_to_the_next_conduction_band_eV": 0.08, "hole_mass_mₑ": 2.4, "hole_masses_by_direction_mₑ": {"at 38° from c": 1.4, "at 38° from the normal to the bc plane": 2.7, "along b": 5.9}, "hole_density_of_states_mass_mₑ": 2.7, "effective_density_of_valence_states_at_300_K_per_cm3": 1.1e+20, "valence_top_at": "zone-boundary point k = (0, 1, 0.5)", "distance_to_the_next_valence_band_eV": 0.13}, "ground_state": {"method": "r²SCAN", "program": "dft", "energy_above_hull_meV_per_atom": 58, "magnetic_order": "none"}, "notes_on_the_results": {"notes": ["The remaining notes are on the crystal's structure and ground state.", "The crystal lies 58 meV per atom above another structure of this formula, one built by analogy with a form of Ca₂Nb₂O₇, in space group P2_1.", "Another structure of this formula, a measured one (COD 1001177) in space group Fd-3m, lies 42 meV per atom below the crystal."], "on_the_method": {"known_error": "We have no test on bands as narrow as its electrons', whose masses depend strongly on the functional, and whose real carriers often hop as small polarons, while in our tests the holes' masses of nine semiconductors were 13% off HSE06's."}}, "run_times": {"this_property": ["r²SCAN single point with band energies, 2 runs (11 atoms, 60 k-points): 9 s (bands at 1 k-point) and 21 s (bands at 88 k-points) on 4 vCPUs (Intel Xeon).", "r²SCAN single point with band energies, 4 runs (11 atoms, 60 k-points): from 10 s (bands at 263 k-points) to 11 s (bands at 320 k-points) on 16 vCPUs (AMD EPYC), summing to 43 s.", "BoltzTraP2, band interpolation and Boltzmann transport (11 atoms, 7 bands, 608 irreducible k-points): 8 s on 4 vCPUs (Intel Xeon).", "Together these used 14 vCPU-minutes."]}}